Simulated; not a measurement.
{"molecule": "PbO", "what": "The cross section and rate for the ionisation of lead monoxide by electrons, with its polarisability, in the gas", "formula": "OPb", "about": "Each species is calculated as one molecule in vacuum, in its lowest form found. Molecules are chosen to fill series, and some have never been made.", "series": ["The ions of MO, in the gas", "The ions of PbOFₙ, in the gas", "The ions of PbOClₙ, in the gas"], "method": {"structure": "The lowest form found of the neutral, a singlet, from starts that the learned potential OrbMol-v2 proposed. It was relaxed in ωB97X-D3(BJ), in PySCF.", "cross_section": "The binary-encounter-Bethe (BEB) model of Kim and Rudd (Phys. Rev. A 50, 3954), a formula with no fitted constant, on the binding and kinetic energies of Hartree–Fock orbitals from PySCF 2.15.1. Those are in def2-TZVP. The level with the largest share (97%) of the orbital that ωB97X-D3(BJ)'s ion lacks is moved to ωB97M-V's vertical ionisation energy, as is any that lies above that, and the others keep Hartree–Fock's energies, which are often too deep. The rates depend strongly on those levels, so they're rougher than the peak. It's the total over all the ions that a collision gives, but leaves out excitation followed by autoionisation. Orbitals of like energies are listed together. Atoms beyond Ne have that basis uncontracted, and SBKJC core potentials, after Huo and Kim (Chem. Phys. Lett. 319, 576). Ionisation from those cores is left out. Pb's 5d shell would add 13% to PbF2's peak.", "on_G₀W₀'s_levels": "The same sum, on ωB97X-D3(BJ)'s orbitals in that basis, with their binding energies from PySCF's G₀W₀ (density-fitted, by analytic continuation), and with no level moved. Each estimates a band of the photoelectron spectrum, without spin–orbit coupling, though beyond about 20 eV a real band often breaks up into satellites. Levels that DFT puts deeper than 40 eV only keep DFT's energies, and are marked so. A level's make-up is Löwdin's, in the free atoms' orbitals.", "dipole_and_polarisability": "ωB97M-V without its VV10 term, in PySCF, with all electrons in x2c-TZVPPall and diffuse functions. The polarisability is the electronic part alone, from the dipole in small static fields."}, "checks_against_measurements": ["On 13 measured peak cross sections of main-group molecules (etchants, CO2 and halides of Si, Ga, Ge and Sn), BEB on Hartree–Fock's levels is off by a mean of 1.54 Å² (20.6%), and it misses the limits that were set beforehand (20% in values, 50% in their differences, and 85% of those with the right sign). Its mean signed error is -9.8%, and its largest is 3.71 Å². Its differences between related molecules are 38% off, and 10 of the 11 that are clearly not zero have the right sign. On those 13, BEB on G₀W₀'s levels is off by 22.7%, and misses the limits too. On 7 more (alcohols, oxides of nitrogen and C2H2), which are too few to judge, the two are off by 12.5% and 20.6%, or 16.1% and 19.5% with a rough value for SiMe4.", "The rates, and the cross sections away from the peak, aren't checked.", "On 240 measured photoelectron bands up to 20 eV, of 50 small closed-shell molecules with no metal (matched in order), G₀W₀ is off by a mean of 0.24 eV (1.6%) and at most 1.0 eV, which passes the limit of 3% that was set beforehand. On 58 measured first bands of closed shells, many with heavy atoms, G₀W₀ is off by a mean of 0.15 eV (1.3%) and at most 0.5 eV, which passes the limit of 3% that was set beforehand. Radicals' aren't checked.", "On 16 measured polarisabilities (of hydrides, halides, three metallocenes and OsO4), ωB97M-V is off by a mean of 0.31 Å³ (3.6%), which passes the limit of 6% that was set beforehand, as do its trends. It had no case like this one, so this counts as unchecked."], "doubts": ["Some of these results are doubtful; see the notes after them."], "vertical_ionisation_energy_eV": {"ωB97M-V": 9.29, "PBE0-D3(BJ)": 9.3, "r²SCAN-D4": 9.47, "B2GP-PLYP-D3(BJ)": 9.74, "CCSD(T)": 9.71}, "Hartree–Fock_orbitals_[binding_eV,kinetic_eV,electrons]": [[10.0, 40.0, 2], [10.3, 49.3, 4, "moved to the ionisation energy"], [16.2, 22.3, 2], [31.1, 74.0, 2], [557.4, 794.8, 2]], "BEB_cross_section_Å²": {"10 eV": 0.165, "12 eV": 0.884, "15 eV": 1.87, "20 eV": 3.27, "30 eV": 4.95, "50 eV": 6.12, "70 eV": 6.26, "100 eV": 5.95, "200 eV": 4.61, "500 eV": 2.66, "1000 eV": 1.6}, "its_peak": {"eV": 66, "Å²": 6.27}, "BEB_rate_coefficient_for_Maxwellian_electrons_m³_per_s": {"kT = 2 eV": {"value": 3.8e-16, "with_the_methods'_highest_and_lowest_ionisation_energies": [3.1e-16, 3.8e-16]}, "kT = 3 eV": {"value": 2.5e-15, "with_the_methods'_highest_and_lowest_ionisation_energies": [2.1e-15, 2.5e-15]}, "kT = 5 eV": {"value": 1.3e-14, "with_the_methods'_highest_and_lowest_ionisation_energies": [1.2e-14, 1.3e-14]}, "kT = 10 eV": {"value": 5.4e-14, "with_the_methods'_highest_and_lowest_ionisation_energies": [5.1e-14, 5.4e-14]}}, "on_G₀W₀'s_levels": {"G₀W₀_levels_[binding_eV,kinetic_eV,electrons,make-up]": [[9.5, 48.0, 6, "77% O 2p"], [15.4, 21.5, 2, "73% Pb 6s"], [25.7, 73.8, 2, "82% O 2s"], [521.3, 793.9, 2, "100% O 1s", "DFT's"]], "BEB_cross_section_Å²": {"10 eV": 0.167, "12 eV": 0.878, "15 eV": 1.85, "20 eV": 3.3, "30 eV": 5.02, "50 eV": 6.24, "70 eV": 6.39, "100 eV": 6.09, "200 eV": 4.73, "500 eV": 2.74, "1000 eV": 1.65}, "its_peak": {"eV": 66, "Å²": 6.4}, "BEB_rate_coefficient_for_Maxwellian_electrons_m³_per_s": {"kT = 2 eV": 3.7e-16, "kT = 3 eV": 2.5e-15, "kT = 5 eV": 1.3e-14, "kT = 10 eV": 5.5e-14}, "agreement": "Its first level, at 9.45 eV, is 2% above ωB97M-V's vertical ionisation energy without its spin–orbit shift. Its peak is 2% above that on Hartree–Fock's levels, and its rate at kT = 3 eV is within 1% of theirs."}, "in_ωB97M-V": {"dipole_moment_D": 4.97, "mean_polarisability_Å³": 6.29}, "atoms_in_ωB97X-D3(BJ)_Å": "Pb 0.000 0.000 0.000; O -0.689 1.098 1.379", "notes_on_the_results": {"doubts": ["ωB97M-V is 0.42 eV from CCSD(T) for the vertical ionisation energy, so the main value is unsure."]}, "run_times": ["ωB97X-D3(BJ) relaxations of a neutral species, with its vibrations, and its single points in four functionals and with spin–orbit coupling, and its ions at that structure, its Hartree–Fock orbitals and its dipole in small fields, in PySCF (2 atoms): 133 s on 4 vCPUs (AMD EPYC).", "ωB97X-D3(BJ) single points of a neutral and its cation, with the neutral's Hartree–Fock orbitals and G0W0 levels, in PySCF (2 atoms): 14 s on 4 vCPUs (AMD EPYC)."]}